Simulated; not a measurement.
{"formula": "Sr5Ta4O15", "space_group": "P-3m1", "property": "phonon spectrum", "method": {"name": "harmonic phonons by finite displacements in r²SCAN", "program": "Our DFT code for the forces and phonopy 4.13 for the interpolation, with our own scripts for the force constants and sums", "known_error": "In our tests of r²SCAN, 11 of 136 crystals with a measured structure had an imaginary mode, and in 7 crystals whose lowest mode was at 20i to 73i cm⁻¹, VASP's lay within 9 cm⁻¹ of it."}, "notes": ["The force constants are from frozen waves at 4 distinct wavevectors, on a superlattice that is at least 11 Å across.", "The LO–TO splitting is from Born charges and ε∞ found by perturbation theory in our DFT code with r²SCAN.", "The zone's boundary is listed only where a wave doubles the cell.", "The dispersion's lines are in the reciprocal axes of the conventional cell, and run from Γ up to the wave that doubles the primitive cell. A point with * is interpolated, which is least sure for the lowest branches, and can make a real mode imaginary. At ζ = 0 the longitudinal modes have their shift for that direction.", "A negative frequency is an imaginary one.", "The values leave out spin–orbit coupling.", "The remaining notes are on the crystal's structure and ground state.", "In a wide-gap oxide of Ti, V, Nb, Ta, Mo or W, the gap in r²SCAN is typically 0 to 15% below the measured edge of absorption, by our tests.", "With spin–orbit coupling a gap in r²SCAN is usually too narrow, so it needn't be nearer the real one than the gap without."], "caution": "Some of these results are doubtful; see the notes after them.", "values": {"has_imaginary_modes": true, "most_imaginary_frequency_cm-1": -135, "most_imaginary_at": "A", "highest_frequency_cm-1": 901, "optical_frequencies_at_gamma_cm-1": [-119, -103, -71, -71, 61, 61, 77, 77, 95, 95, 110, 110, 113, 113, 113, 114, 115, 118, 119, 119, 133, 147, 147, 148, 153, 156, 156, 188, 191, 201, 201, 228, 228, 232, 239, 249, 249, 266, 266, 270, 270, 294, 303, 303, 367, 367, 390, 390, 424, 428, 428, 431, 432, 452, 581, 581, 612, 612, 618, 618, 642, 698, 698, 705, 705, 819, 864, 887, 900], "frequencies_at_zone_boundary_cm-1": {"A": [-135, -64, -64, -61, 31, 31, 44, 44, 63, 85, 85, 91, 91, 91, 100, 106, 106, 113, 117, 117, 118, 118, 125, 130, 137, 146, 146, 155, 155, 182, 191, 198, 203, 203, 230, 236, 236, 239, 240, 240, 259, 259, 265, 265, 332, 332, 344, 344, 398, 398, 403, 427, 427, 428, 432, 445, 452, 580, 580, 613, 613, 617, 617, 697, 697, 705, 705, 776, 824, 861, 890, 900], "M": [-76, 39, 62, 79, 81, 88, 91, 94, 96, 101, 103, 103, 107, 107, 108, 110, 117, 117, 121, 126, 140, 144, 151, 159, 165, 166, 169, 177, 178, 184, 195, 199, 221, 236, 240, 240, 254, 262, 271, 277, 279, 291, 324, 326, 330, 340, 348, 348, 351, 362, 378, 398, 401, 415, 435, 444, 454, 545, 565, 566, 609, 624, 655, 656, 699, 709, 776, 810, 838, 859, 871, 875], "L": [-74, 49, 63, 75, 75, 85, 91, 94, 96, 99, 100, 103, 105, 108, 108, 114, 114, 126, 128, 131, 132, 144, 145, 162, 165, 168, 173, 178, 180, 188, 189, 195, 214, 224, 225, 251, 263, 267, 268, 287, 291, 296, 305, 310, 338, 340, 343, 344, 365, 369, 376, 390, 405, 414, 440, 440, 454, 545, 562, 566, 608, 626, 648, 664, 699, 709, 775, 810, 836, 859, 872, 874]}, "dispersion_cm-1": {"(ζ, 0, 0)": {"ζ = 0": [-119, -103, -71, -69, 0, 0, 0, 61, 76, 77, 77, 95, 98, 110, 113, 113, 113, 114, 115, 118, 119, 119, 133, 139, 147, 148, 152, 153, 156, 156, 188, 191, 201, 221, 228, 232, 239, 249, 249, 266, 266, 270, 270, 294, 303, 303, 366, 367, 390, 390, 396, 424, 428, 428, 431, 432, 452, 581, 604, 612, 612, 618, 642, 670, 698, 698, 705, 804, 819, 864, 887, 900], "ζ = 1/4*": [-102, -38, 48, 50, 66, 76, 77, 83, 87, 90, 92, 96, 101, 107, 113, 113, 115, 116, 116, 122, 127, 133, 134, 146, 154, 156, 159, 161, 169, 174, 180, 191, 215, 223, 235, 250, 252, 257, 261, 270, 270, 275, 294, 297, 302, 315, 354, 358, 373, 378, 395, 416, 417, 422, 432, 444, 449, 564, 574, 587, 607, 623, 658, 664, 699, 707, 738, 810, 822, 860, 882, 894], "ζ = 1/2": [-76, 39, 62, 79, 81, 88, 91, 94, 96, 101, 103, 103, 107, 107, 108, 110, 117, 117, 121, 126, 140, 144, 151, 159, 165, 166, 169, 177, 178, 184, 195, 199, 221, 236, 240, 240, 254, 262, 271, 277, 279, 291, 324, 326, 330, 340, 348, 348, 351, 362, 378, 398, 401, 415, 435, 444, 454, 545, 565, 566, 609, 624, 655, 656, 699, 709, 776, 810, 838, 859, 871, 875]}, "(ζ, ζ, 0)": {"ζ = 0": [-119, -103, -71, -69, 0, 0, 0, 61, 76, 77, 77, 95, 98, 110, 113, 113, 113, 114, 115, 118, 119, 119, 133, 139, 147, 148, 152, 153, 156, 156, 188, 191, 201, 221, 228, 232, 239, 249, 249, 266, 266, 270, 270, 294, 303, 303, 366, 367, 390, 390, 396, 424, 428, 428, 431, 432, 452, 581, 604, 612, 612, 618, 642, 670, 698, 698, 705, 804, 819, 864, 887, 900], "ζ = 1/3*": [48, 77, 83, 83, 85, 85, 95, 96, 96, 103, 103, 104, 107, 107, 113, 118, 118, 118, 125, 129, 129, 143, 157, 157, 166, 171, 175, 175, 180, 180, 183, 219, 235, 235, 238, 238, 274, 274, 280, 297, 297, 298, 318, 319, 319, 324, 341, 341, 353, 353, 362, 401, 401, 413, 439, 439, 454, 555, 555, 579, 611, 611, 658, 659, 697, 697, 797, 797, 849, 849, 866, 868], "ζ = 1/2": [-76, 39, 62, 79, 81, 88, 91, 94, 96, 101, 103, 103, 107, 107, 108, 110, 117, 117, 121, 126, 140, 144, 151, 159, 165, 166, 169, 177, 178, 184, 195, 199, 221, 236, 240, 240, 254, 262, 271, 277, 279, 291, 324, 326, 330, 340, 348, 348, 351, 362, 378, 398, 401, 415, 435, 444, 454, 545, 565, 566, 609, 624, 655, 656, 699, 709, 776, 810, 838, 859, 871, 875]}, "(0, 0, ζ)": {"ζ = 0": [-119, -103, -71, -71, 0, 0, 0, 61, 61, 77, 77, 95, 95, 110, 110, 113, 113, 113, 114, 118, 119, 119, 126, 133, 147, 147, 153, 156, 156, 160, 188, 198, 201, 201, 228, 228, 232, 239, 249, 249, 266, 266, 270, 270, 303, 303, 367, 367, 390, 390, 402, 428, 428, 428, 432, 446, 452, 581, 581, 612, 612, 618, 618, 698, 698, 705, 705, 778, 819, 866, 887, 901], "ζ = 1/4*": [-129, -82, -68, -68, 18, 18, 38, 53, 53, 82, 82, 93, 93, 106, 107, 107, 110, 114, 116, 116, 118, 118, 125, 132, 140, 146, 146, 156, 156, 175, 190, 198, 202, 202, 230, 230, 231, 239, 247, 247, 262, 262, 266, 266, 316, 316, 358, 358, 395, 395, 402, 428, 428, 428, 432, 445, 452, 580, 580, 612, 612, 618, 618, 697, 697, 705, 705, 777, 822, 863, 888, 901], "ζ = 1/2": [-135, -64, -64, -61, 31, 31, 44, 44, 63, 85, 85, 91, 91, 91, 100, 106, 106, 113, 117, 117, 118, 118, 125, 130, 137, 146, 146, 155, 155, 182, 191, 198, 203, 203, 230, 236, 236, 239, 240, 240, 259, 259, 265, 265, 332, 332, 344, 344, 398, 398, 403, 427, 427, 428, 432, 445, 452, 580, 580, 613, 613, 617, 617, 697, 697, 705, 705, 776, 824, 861, 890, 900]}}, "density_of_states": {"bin_width_cm-1": 50, "percent_of_modes": [1, 12, 18, 11, 6, 9, 7, 5, 7, 1, 0, 4, 3, 4, 2, 1, 3, 4, 0], "percent_imaginary": 1.9}, "mean_frequency_cm-1": null, "zero_point_energy_meV_per_atom": null, "vibrational_entropy_J_per_K_mol_atoms": null, "isochoric_heat_capacity_J_per_K_mol_atoms": null}, "structure": {"cell": {"a": 5.661, "c": 11.538}, "sites": [["Sr", "1a", 0, 0, 0], ["Sr", "2d", "1/3", "2/3", 0.2219], ["Sr", "2d", "1/3", "2/3", 0.5598], ["Ta", "2c", 0, 0, 0.3179], ["Ta", "2d", "1/3", "2/3", 0.8952], ["O", "3e", 0.5, 0, 0], ["O", "6i", 0.1651, 0.8349, 0.8074], ["O", "6i", 0.1687, 0.8313, 0.3908]], "relaxed_in": "r²SCAN", "starting_structure": "a calculated one from the Materials Project"}, "ground_state": {"method": "r²SCAN", "program": "our DFT code", "energy_above_hull_meV_per_atom": 14, "magnetic_order": "none"}, "notes_on_the_results": {"notes": ["There are imaginary modes at 4 of the 4 wavevectors that were calculated. The lowest calculated mode is 135i cm⁻¹ at A. It has 100% of its kinetic energy on O, and moves the atoms mostly perpendicular to c. O moves furthest. So the crystal would distort at 0 K, unless zero-point motion prevents it. Heat can make such a structure stable, which harmonic phonons can't show.", "The optical frequencies at Γ are without the shift of the longitudinal modes, which takes none above the highest.", "The sums over the modes don't count as values, since they need every mode to be real. With every imaginary mode, which is 1.9% of all, taken as a real one of the same size, the sums over the zone give a mean frequency of 315 cm⁻¹, a zero-point energy of 58.6 meV per atom, and at 298 K an entropy of 24.8 and a heat capacity of 19.9 J/(K·mol of atoms). The lowest gap in the spectrum runs from 454 to 545 cm⁻¹.", "The remaining notes are on the crystal's structure and ground state.", "The crystal lies 14 meV per atom above another structure of this formula, one from the Materials Project in space group P-3c1."]}, "run_times": {"this_property": ["Our DFT code, r²SCAN single point, 23 runs (24 atoms, 32 k-points): 15 to 27 s each on 4 vCPUs (AMD EPYC), summing to 8.6 min.", "Our DFT code, r²SCAN single point, 55 runs (48 atoms, 16 k-points): 16 to 35 s each on 16 vCPUs (AMD EPYC), summing to 20 min.", "Our DFT code, r²SCAN DFPT permittivity and Born charges with their ground state (24 atoms, 36 k-points, further k-points of its own for the field's response): 65 s on 16 vCPUs (AMD EPYC).", "phonopy, phonon spectrum and thermal properties from given force constants (24 atoms): 6 s on 4 vCPUs (AMD EPYC).", "phonopy, phonon density of states from given force constants (24 atoms): 4 s on 4 vCPUs (AMD EPYC).", "phonopy, phonon dispersion from given force constants (24 atoms): 1 s on 4 vCPUs (AMD EPYC).", "Together these used 6.1 vCPU-hours."]}}